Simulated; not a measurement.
{"formula": "Tl2IBr3", "space_group": "Ibam", "property": "refractive index and optical absorption", "method": {"name": "r²SCAN+rVV10 by independent particles, moved to HSE06's gap, without excitons, local fields, phonons or spin–orbit coupling", "program": "dft", "known_error": "In our tests on 54 crystals with direct gaps over 1.2 eV, it missed the refractive index measured below the gap by 3% on average, while Abbe numbers were about a quarter too high, and absorption near the edge was often only half the measured."}, "notes": ["Local fields, which are strong in a molecule or a molecular ion, would lower the index most along its bonds, and can halve the birefringence. If p, d or f levels of Tl and I form a band edge, spin–orbit coupling mixes them, which can brighten a weak or forbidden transition, though not one that parity forbids, and can shrink the spread between polarisations.", "The onsets share the error of HSE06's gap. In our tests on 150 semiconductors to which it gave 1 to 4 eV, HSE06 missed the measured gap by 0.3 eV on average, and was up to about 1 eV too narrow in ionic ones.", "Coordinates of k are in the reciprocal axes of the conventional cell.", "The remaining notes are on the crystal's structure and ground state.", "The gap of a halide in r²SCAN+rVV10 is typically 25 to 35% too narrow, by our tests."], "values": {"refractive_index_at_long_wavelengths": 2.25, "electronic_permittivity": 5.07, "refractive_index_at_589_nm": 2.48, "refractive_index_at_589_nm_by_polarisation": {"along a": 2.05, "along b": 3.14, "along c": 2.1}, "birefringence_at_long_wavelengths": 0.739, "birefringence_at_589_nm": 1.083, "abbe_number": null, "onset_of_direct_absorption_at_1_per_μm_eV": 2.66, "onset_above_band_gap_eV": 0.25, "onset_of_direct_absorption_at_10_per_μm_eV": 2.88, "direct_absorption_at_589_nm_per_μm": 0, "efficiency_of_an_ideal_solar_cell_0.5_μm_thick_by_direct_absorption_percent": 9.3}, "structure": {"cell": {"a": 8.579, "b": 12.734, "c": 8.514}, "sites": [["Tl", "8j", 0.1971, 0.3699, 0], ["I", "4a", 0, 0, 0.25], ["Br", "4b", 0.5, 0, 0.25], ["Br", "8g", 0, 0.2138, 0.25]], "relaxed_in": "r²SCAN+rVV10", "starting_structure": "a calculated one from the Alexandria database"}, "ground_state": {"method": "r²SCAN+rVV10", "program": "dft", "energy_above_hull_meV_per_atom": 63, "magnetic_order": "none"}, "notes_on_the_results": {"notes": ["Every transition is moved up by 0.52 eV, which makes the least direct gap 2.51 eV, as in HSE06. The band gap in HSE06 is 2.41 eV, and without phonons nothing is absorbed between the two.", "The transition across r²SCAN+rVV10's least direct gap, at a point near k = (0, 0.28, 0), is weak: its Kane energy 2|p|²/m is 0.09 eV, as a mean over polarisations (0.27 along a, 0.00 along b and 0.00 along c). The first transition at that point whose mean Kane energy is 1 eV or more lies 0.79 eV higher.", "Some polarisation reaches 1 per μm at 2.54 eV, and at 2.73 eV all of them do, a spread of 0.19 eV. By axis, it is first reached at 2.54 eV along a, 2.73 eV along b and 2.62 eV along c.", "Up to 10 eV, the mean ε₂, smoothed by 0.1 eV, has peaks of 8.2 at 3.3 eV, 3.2 at 4.7 eV and 6.7 at 6.7 eV.", "The mean index rises by 0.3043 from 656 to 486 nm, for an Abbe number of 4.9, which doesn't count, since the crystal absorbs at or near those wavelengths.", "Sunlight (AM1.5G) offers 7.3 mA/cm² above the band gap of 2.41 eV, of which a film 500 nm thick on a mirror, with no reflection at its front, absorbs 4.8 by direct transitions. With only the radiative loss of a perfect absorber with that gap, a film's efficiency would be 9.3%."]}, "run_times": {"this_property": ["HSE06 single point with band energies (12 atoms, 3×3×3 k-mesh, bands at 7 k-points): 15 s on 16 vCPUs (AMD EPYC).", "r²SCAN+rVV10 single point with independent-particle optics (12 atoms, 48 k-points, 142 bands, k·p interpolation between the k-points): 3.5 min on 4 vCPUs (Intel Xeon).", "r²SCAN+rVV10 single point with independent-particle optics (12 atoms, 48 k-points, 1 k-point for the optics, 26 empty bands): 43 s on 4 vCPUs (Intel Xeon).", "Together these used 21 vCPU-minutes."]}}